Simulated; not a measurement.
{"material": "amorphous P₀.₈B₀.₂O₁.₆₇N₀.₄₂ on 4H-SiC", "family": "amorphous insulators on GaN and silicon carbide", "design": {"channel": "4H-SiC", "host": "P", "guest": "B", "share": 0.2, "nitrogen": 0.2}, "what": "one periodic stack of amorphous P₀.₈B₀.₂O₁.₆₇N₀.₄₂ and 4H-SiC(0001), with two interfaces", "formula": "B7C120H24N17O67P28Si120", "method": "Quenched from the melt with the learned potential PET-MAD, and partly relaxed in r²SCAN with the channel's inner planes held. The barriers use this stack's line-up, HSE06 edges for the channel, and dielectric-dependent PBE0 edges for the vibrating glass. The channel is two mirrored halves, whose backs are capped with hydrogen and face each other across a gap.", "check_against_measurements": {"summary": "Barriers for holes were compared with 18 photoemission values from three groups, mostly of simple oxides on GaN. A change of insulator within one group's values was 0.63 eV off, against 1.03 eV for predicting no change, but among the metal oxides alone it was hardly better than predicting no change. Barriers for electrons failed the same check (1.6 eV off, no better than no change), and oxynitrides, the interface's own dipole and the other properties are unchecked.", "properties": {"barrier for holes": {"bar": "missed, with an error in a change of 0.63 eV, where 0.5 was allowed and predicting no change gives 1.03", "least_change_taken_as_resolved": "0.65 eV"}}, "failed": {"barrier for electrons": "an error in a change of 1.63 eV, against a bar of 0.50 and 1.60 for predicting no change"}}, "known_limit": "Against 12 measured cases on GaN and SiC, ten of this method's conduction edges were within about 0.8 eV, as often high as low. MgO's was about 3 eV too low, and that of an oxide of Al and Ti 1.5 eV too high. So a change in the barrier for electrons between insulators was no better than predicting none.", "caveats": ["By our own rule, a cell is partly crystallised if its cations' strongest Bragg peak is over half a perfect crystal's. Glassy ones have 0.15 to 0.4 of it, and some lie between.", "The hybrid's gaps of these glasses can miss those of real films by about 2 eV either way. Silica's is 9.9 eV against a measured 8.9 (Afanas'ev and Stesmans, 2000), and MgO's barriers on GaN are 2.3 eV for holes and 0.1 for electrons, against a measured 1.2 and 2.8 (Supardan and colleagues, 2019)."], "quench_ps": 13.8, "partly_crystallised": false, "strongest_bragg_peak_of_the_cations": 0.186, "barriers_ev": {"electrons": 4.066, "holes": 1.271}, "r2scan_gap_at_one_k_point_ev": 1.631, "largest_force_left_ev_angstrom": 0.255, "structure_from_learned_potential": {"lattice_angstrom": [[9.228, 5.328, 0.0], [-9.228, 5.328, 0.0], [0.0, 0.0, 48.344]], "sites_fractional": [["Si", 0.0008, 0.506, 0.5664], ["Si", 0.1636, 0.8321, 0.5665], ["Si", 0.004, 0.0124, 0.5679], ["Si", 0.1697, 0.3396, 0.5638], ["Si", 0.3317, 0.6687, 0.5676], ["Si", 0.3364, 0.1728, 0.5657], ["Si", 0.4988, 0.4976, 0.5652], ["Si", 0.6674, 0.8292, 0.5688], ["Si", 0.5025, 0.0011, 0.568], ["Si", 0.6626, 0.3356, 0.5662], ["Si", 0.8364, 0.669, 0.5659], ["Si", 0.8385, 0.173, 0.5683], ["C", 0.1664, 0.6694, 0.5531], ["C", 0.3339, 0.0006, 0.5557], ["C", 0.1693, 0.1703, 0.5529], ["C", 0.3367, 0.505, 0.5533], ["C", 0.5036, 0.8354, 0.5553], ["C", 0.4999, 0.3342, 0.5516], ["C", 0.6677, 0.6663, 0.5544], ["C", 0.8317, 0.0, 0.5553], ["C", 0.668, 0.1691, 0.5555], ["C", 0.832, 0.5005, 0.5536], ["C", 0.001, 0.8407, 0.5545], ["C", 0.0011, 0.3395, 0.5532], ["Si", 0.1665, 0.6668, 0.5145], ["Si", 0.3334, 0.9997, 0.5152], ["Si", 0.1669, 0.1667, 0.5142], ["Si", 0.3338, 0.501, 0.5144], ["Si", 0.5013, 0.8341, 0.5154], ["Si", 0.4999, 0.3334, 0.5137], ["Si", 0.667, 0.6669, 0.5148], ["Si", 0.8325, 0.9994, 0.5155], ["Si", 0.6671, 0.1669, 0.5154], ["Si", 0.8329, 0.4997, 0.5145], ["Si", 0.0001, 0.8352, 0.5149], ["Si", 0.9997, 0.3347, 0.5145], ["C", 0.1667, 0.5, 0.5019], ["C", 0.3333, 0.8333, 0.5019], ["C", 0.1667, 1.0, 0.5019], ["C", 0.3333, 0.3333, 0.5019], ["C", 0.5, 0.6667, 0.5019], ["C", 0.5, 0.1667, 0.5019], ["C", 0.6667, 0.5, 0.5019], ["C", 0.8333, 0.8333, 0.5019], ["C", 0.6667, 1.0, 0.5019], ["C", 0.8333, 0.3333, 0.5019], ["C", 0.0, 0.6667, 0.5019], ["C", 0.0, 0.1667, 0.5019], ["Si", 0.1667, 0.5, 0.4627], ["Si", 0.3333, 0.8333, 0.4627], ["Si", 0.1667, 1.0, 0.4627], ["Si", 0.3333, 0.3333, 0.4627], ["Si", 0.5, 0.6667, 0.4627], ["Si", 0.5, 0.1667, 0.4627], ["Si", 0.6667, 0.5, 0.4627], ["Si", 0.8333, 0.8333, 0.4627], ["Si", 0.6667, 1.0, 0.4627], ["Si", 0.8333, 0.3333, 0.4627], ["Si", 0.0, 0.6667, 0.4627], ["Si", 0.0, 0.1667, 0.4627], ["C", 0.1667, 0.6667, 0.4497], ["C", 0.3333, 0.0, 0.4497], ["C", 0.1667, 0.1667, 0.4497], ["C", 0.3333, 0.5, 0.4497], ["C", 0.5, 0.8333, 0.4497], ["C", 0.5, 0.3333, 0.4497], ["C", 0.6667, 0.6667, 0.4497], ["C", 0.8333, 0.0, 0.4497], ["C", 0.6667, 0.1667, 0.4497], ["C", 0.8333, 0.5, 0.4497], ["C", 0.0, 0.8333, 0.4497], ["C", 0.0, 0.3333, 0.4497], ["Si", 0.1667, 0.6667, 0.4106], ["Si", 0.3333, 0.0, 0.4106], ["Si", 0.1667, 0.1667, 0.4106], ["Si", 0.3333, 0.5, 0.4106], ["Si", 0.5, 0.8333, 0.4106], ["Si", 0.5, 0.3333, 0.4106], ["Si", 0.6667, 0.6667, 0.4106], ["Si", 0.8333, 0.0, 0.4106], ["Si", 0.6667, 0.1667, 0.4106], ["Si", 0.8333, 0.5, 0.4106], ["Si", 0.0, 0.8333, 0.4106], ["Si", 0.0, 0.3333, 0.4106], ["C", 1.0, 0.5, 0.3977], ["C", 0.1667, 0.8333, 0.3977], ["C", 0.0, 0.0, 0.3977], ["C", 0.1667, 0.3333, 0.3977], ["C", 0.3333, 0.6667, 0.3977], ["C", 0.3333, 0.1667, 0.3977], ["C", 0.5, 0.5, 0.3977], ["C", 0.6667, 0.8333, 0.3977], ["C", 0.5, 1.0, 0.3977], ["C", 0.6667, 0.3333, 0.3977], ["C", 0.8333, 0.6667, 0.3977], ["C", 0.8333, 0.1667, 0.3977], ["Si", 1.0, 0.5, 0.3585], ["Si", 0.1667, 0.8333, 0.3585], ["Si", 0.0, 0.0, 0.3585], ["Si", 0.1667, 0.3333, 0.3585], ["Si", 0.3333, 0.6667, 0.3585], ["Si", 0.3333, 0.1667, 0.3585], ["Si", 0.5, 0.5, 0.3585], ["Si", 0.6667, 0.8333, 0.3585], ["Si", 0.5, 1.0, 0.3585], ["Si", 0.6667, 0.3333, 0.3585], ["Si", 0.8333, 0.6667, 0.3585], ["Si", 0.8333, 0.1667, 0.3585], ["C", 0.1667, 0.6667, 0.3455], ["C", 0.3333, 0.0, 0.3455], ["C", 0.1667, 0.1667, 0.3455], ["C", 0.3333, 0.5, 0.3455], ["C", 0.5, 0.8333, 0.3455], ["C", 0.5, 0.3333, 0.3455], ["C", 0.6667, 0.6667, 0.3455], ["C", 0.8333, 0.0, 0.3455], ["C", 0.6667, 0.1667, 0.3455], ["C", 0.8333, 0.5, 0.3455], ["C", 0.0, 0.8333, 0.3455], ["C", 0.0, 0.3333, 0.3455], ["H", 0.1667, 0.6667, 0.3234], ["H", 0.3333, 0.0, 0.3234], ["H", 0.1667, 0.1667, 0.3234], ["H", 0.3333, 0.5, 0.3234], ["H", 0.5, 0.8333, 0.3234], ["H", 0.5, 0.3333, 0.3234], ["H", 0.6667, 0.6667, 0.3234], ["H", 0.8333, 0.0, 0.3234], ["H", 0.6667, 0.1667, 0.3234], ["H", 0.8333, 0.5, 0.3234], ["H", 0.0, 0.8333, 0.3234], ["H", 0.0, 0.3333, 0.3234], ["Si", 0.0087, 0.5051, 0.0006], ["Si", 0.1715, 0.8328, 0.0034], ["Si", 0.0124, 0.0005, 0.9967], ["Si", 0.1669, 0.3289, 0.9994], ["Si", 0.3341, 0.6657, 0.0043], ["Si", 0.3326, 0.1652, 0.9983], ["Si", 0.4961, 0.5008, 0.0009], ["Si", 0.6614, 0.8268, 0.9999], ["Si", 0.5038, 0.0029, 0.0003], ["Si", 0.6651, 0.3355, 0.0017], ["Si", 0.8357, 0.6674, 0.9993], ["Si", 0.8295, 0.1638, 0.9989], ["C", 0.1685, 0.6655, 0.0159], ["C", 0.3377, 0.0018, 0.0133], ["C", 0.1682, 0.1666, 0.0132], ["C", 0.3307, 0.4967, 0.0143], ["C", 0.5023, 0.8358, 0.014], ["C", 0.4982, 0.3345, 0.0127], ["C", 0.668, 0.6648, 0.0126], ["C", 0.8348, 0.9968, 0.0097], ["C", 0.6679, 0.1686, 0.0132], ["C", 0.8375, 0.5016, 0.012], ["C", 0.0009, 0.8311, 0.0127], ["C", 0.9987, 0.3314, 0.0112], ["Si", 0.1666, 0.6661, 0.0537], ["Si", 0.3345, 0.001, 0.0523], ["Si", 0.1669, 0.1665, 0.0517], ["Si", 0.3324, 0.4983, 0.0529], ["Si", 0.5007, 0.8345, 0.0528], ["Si", 0.4987, 0.3333, 0.052], ["Si", 0.6673, 0.6665, 0.0521], ["Si", 0.8342, 0.9995, 0.0509], ["Si", 0.6668, 0.1668, 0.0524], ["Si", 0.8345, 0.5009, 0.052], ["Si", 0.9996, 0.8333, 0.052], ["Si", 0.9996, 0.3326, 0.0516], ["C", 0.1667, 0.5, 0.065], ["C", 0.3333, 0.8333, 0.065], ["C", 0.1667, 1.0, 0.065], ["C", 0.3333, 0.3333, 0.065], ["C", 0.5, 0.6667, 0.065], ["C", 0.5, 0.1667, 0.065], ["C", 0.6667, 0.5, 0.065], ["C", 0.8333, 0.8333, 0.065], ["C", 0.6667, 1.0, 0.065], ["C", 0.8333, 0.3333, 0.065], ["C", 0.0, 0.6667, 0.065], ["C", 0.0, 0.1667, 0.065], ["Si", 0.1667, 0.5, 0.1042], ["Si", 0.3333, 0.8333, 0.1042], ["Si", 0.1667, 1.0, 0.1042], ["Si", 0.3333, 0.3333, 0.1042], ["Si", 0.5, 0.6667, 0.1042], ["Si", 0.5, 0.1667, 0.1042], ["Si", 0.6667, 0.5, 0.1042], ["Si", 0.8333, 0.8333, 0.1042], ["Si", 0.6667, 1.0, 0.1042], ["Si", 0.8333, 0.3333, 0.1042], ["Si", 0.0, 0.6667, 0.1042], ["Si", 0.0, 0.1667, 0.1042], ["C", 0.1667, 0.6667, 0.1172], ["C", 0.3333, 0.0, 0.1172], ["C", 0.1667, 0.1667, 0.1172], ["C", 0.3333, 0.5, 0.1172], ["C", 0.5, 0.8333, 0.1172], ["C", 0.5, 0.3333, 0.1172], ["C", 0.6667, 0.6667, 0.1172], ["C", 0.8333, 0.0, 0.1172], ["C", 0.6667, 0.1667, 0.1172], ["C", 0.8333, 0.5, 0.1172], ["C", 0.0, 0.8333, 0.1172], ["C", 0.0, 0.3333, 0.1172], ["Si", 0.1667, 0.6667, 0.1563], ["Si", 0.3333, 0.0, 0.1563], ["Si", 0.1667, 0.1667, 0.1563], ["Si", 0.3333, 0.5, 0.1563], ["Si", 0.5, 0.8333, 0.1563], ["Si", 0.5, 0.3333, 0.1563], ["Si", 0.6667, 0.6667, 0.1563], ["Si", 0.8333, 0.0, 0.1563], ["Si", 0.6667, 0.1667, 0.1563], ["Si", 0.8333, 0.5, 0.1563], ["Si", 0.0, 0.8333, 0.1563], ["Si", 0.0, 0.3333, 0.1563], ["C", 1.0, 0.5, 0.1692], ["C", 0.1667, 0.8333, 0.1692], ["C", 0.0, 0.0, 0.1692], ["C", 0.1667, 0.3333, 0.1692], ["C", 0.3333, 0.6667, 0.1692], ["C", 0.3333, 0.1667, 0.1692], ["C", 0.5, 0.5, 0.1692], ["C", 0.6667, 0.8333, 0.1692], ["C", 0.5, 1.0, 0.1692], ["C", 0.6667, 0.3333, 0.1692], ["C", 0.8333, 0.6667, 0.1692], ["C", 0.8333, 0.1667, 0.1692], ["Si", 1.0, 0.5, 0.2083], ["Si", 0.1667, 0.8333, 0.2083], ["Si", 0.0, 0.0, 0.2083], ["Si", 0.1667, 0.3333, 0.2083], ["Si", 0.3333, 0.6667, 0.2083], ["Si", 0.3333, 0.1667, 0.2083], ["Si", 0.5, 0.5, 0.2083], ["Si", 0.6667, 0.8333, 0.2083], ["Si", 0.5, 1.0, 0.2083], ["Si", 0.6667, 0.3333, 0.2083], ["Si", 0.8333, 0.6667, 0.2083], ["Si", 0.8333, 0.1667, 0.2083], ["C", 0.1667, 0.6667, 0.2214], ["C", 0.3333, 0.0, 0.2214], ["C", 0.1667, 0.1667, 0.2214], ["C", 0.3333, 0.5, 0.2214], ["C", 0.5, 0.8333, 0.2214], ["C", 0.5, 0.3333, 0.2214], ["C", 0.6667, 0.6667, 0.2214], ["C", 0.8333, 0.0, 0.2214], ["C", 0.6667, 0.1667, 0.2214], ["C", 0.8333, 0.5, 0.2214], ["C", 0.0, 0.8333, 0.2214], ["C", 0.0, 0.3333, 0.2214], ["H", 0.1667, 0.6667, 0.2435], ["H", 0.3333, 0.0, 0.2435], ["H", 0.1667, 0.1667, 0.2435], ["H", 0.3333, 0.5, 0.2435], ["H", 0.5, 0.8333, 0.2435], ["H", 0.5, 0.3333, 0.2435], ["H", 0.6667, 0.6667, 0.2435], ["H", 0.8333, 0.0, 0.2435], ["H", 0.6667, 0.1667, 0.2435], ["H", 0.8333, 0.5, 0.2435], ["H", 0.0, 0.8333, 0.2435], ["H", 0.0, 0.3333, 0.2435], ["N", 0.725, 0.7659, 0.6571], ["O", 0.4904, 0.3414, 0.6434], ["O", 0.2149, 0.9761, 0.9232], ["O", 0.5315, 0.1522, 0.8693], ["O", 0.6345, 0.9342, 0.6375], ["O", 0.2286, 0.5855, 0.8801], ["O", 0.7094, 0.2797, 0.6952], ["O", 0.8017, 0.1558, 0.9644], ["O", 0.6915, 0.8156, 0.8872], ["P", 0.6455, 0.3433, 0.9362], ["B", 0.1934, 0.6823, 0.8687], ["O", 0.1618, 0.3308, 0.5974], ["O", 0.3409, 0.3086, 0.7142], ["O", 0.4789, 0.5256, 0.9671], ["O", 0.9017, 0.5422, 0.7937], ["B", 0.171, 0.3124, 0.9379], ["O", 0.6585, 0.3453, 0.9682], ["P", 0.1705, 0.4309, 0.8908], ["P", 0.322, 0.6676, 0.6326], ["O", 0.5307, 0.0153, 0.9656], ["N", 0.8802, 0.1274, 0.7463], ["O", 0.6413, 0.5189, 0.7997], ["B", 0.6713, 0.4965, 0.8583], ["P", 0.2298, 0.2575, 0.7352], ["P", 0.6308, 0.7833, 0.635], ["O", 0.0748, 0.1321, 0.8761], ["N", 0.1557, 0.3488, 0.7454], ["O", 0.2689, 0.199, 0.763], ["O", 0.9409, 0.1731, 0.8354], ["P", 0.0159, 0.2514, 0.763], ["O", 0.2621, 0.9492, 0.8347], ["P", 0.1279, 0.8172, 0.8475], ["N", 0.6495, 0.971, 0.923], ["O", 0.994, 0.2034, 0.6964], ["P", 0.7622, 0.4459, 0.6843], ["O", 0.7249, 0.6261, 0.871], ["O", 0.1637, 0.3279, 0.9658], ["N", 0.0663, 0.2543, 0.6429], ["P", 0.8537, 0.3981, 0.7746], ["N", 0.5537, 0.1091, 0.6527], ["O", 0.8077, 0.1578, 0.6633], ["N", 0.1817, 0.8026, 0.8801], ["P", 0.5131, 0.9763, 0.6338], ["O", 0.1683, 0.7866, 0.6878], ["O", 0.986, 0.8004, 0.8431], ["P", 0.77, 0.9601, 0.9054], ["O", 0.3604, 0.1995, 0.5996], ["O", 0.0176, 0.3351, 0.8782], ["N", 0.3359, 0.1573, 0.9641], ["P", 0.932, 0.071, 0.7212], ["O", 0.4967, 0.4732, 0.5991], ["B", 0.7058, 0.6976, 0.892], ["O", 0.1919, 0.8114, 0.9704], ["O", 0.614, 0.7902, 0.9665], ["P", 0.842, 0.8621, 0.6794], ["O", 0.0859, 0.0871, 0.7264], ["P", 0.7035, 0.2201, 0.6646], ["O", 0.3132, 0.1731, 0.8826], ["P", 0.9957, 0.6725, 0.6138], ["O", 0.052, 0.5439, 0.9665], ["O", 0.2704, 0.3741, 0.883], ["O", 0.1533, 0.4189, 0.9227], ["O", 0.6666, 0.5023, 0.6893], ["P", 0.0203, 0.207, 0.6119], ["O", 0.9268, 0.5512, 0.6908], ["P", 0.1927, 0.0823, 0.9462], ["O", 0.4718, 0.6665, 0.6412], ["O", 0.9958, 0.5363, 0.6007], ["N", 0.9779, 0.7446, 0.9173], ["N", 0.1912, 0.2064, 0.924], ["P", 0.4471, 0.2222, 0.8635], ["O", 0.8296, 0.4071, 0.7454], ["P", 0.6626, 0.0797, 0.9449], ["O", 0.829, 0.6625, 0.9646], ["O", 0.9395, 0.0084, 0.6614], ["O", 0.7719, 0.3801, 0.6531], ["O", 0.7128, 0.6586, 0.9198], ["O", 0.5275, 0.3488, 0.9229], ["O", 0.3727, 0.84, 0.6426], ["O", 0.9372, 0.7938, 0.6866], ["P", 0.9618, 0.1647, 0.6658], ["O", 0.0213, 0.0588, 0.6016], ["B", 0.2757, 0.0745, 0.8228], ["O", 0.4571, 0.6475, 0.9231], ["B", 0.1724, 0.1505, 0.7843], ["N", 0.9855, 0.6809, 0.6447], ["O", 0.0584, 0.1753, 0.7868], ["P", 0.1444, 0.8141, 0.913], ["N", 0.2135, 0.7221, 0.9249], ["O", 0.1583, 0.6834, 0.8413], ["O", 0.6325, 0.3378, 0.6], ["O", 0.6664, 0.2113, 0.9286], ["B", 0.2139, 0.2162, 0.8916], ["P", 0.4943, 0.3378, 0.6136], ["O", 0.9613, 0.3408, 0.7817], ["O", 0.7135, 0.3154, 0.795], ["P", 0.1977, 0.6823, 0.9556], ["P", 0.474, 0.6579, 0.9528], ["O", 0.6694, 0.7922, 0.6033], ["O", 0.7588, 0.4696, 0.8402], ["N", 0.8716, 0.1906, 0.6024], ["N", 0.0486, 0.9972, 0.9636], ["O", 0.8593, 0.6703, 0.6], ["N", 0.3243, 0.6723, 0.601], ["O", 0.2043, 0.5723, 0.6507], ["N", 0.3327, 0.6653, 0.9682], ["O", 0.8005, 0.4812, 0.9287], ["N", 0.8156, 0.9238, 0.7072], ["P", 0.7404, 0.4695, 0.8078], ["P", 0.8389, 0.6461, 0.9325], ["O", 0.895, 0.9728, 0.9201], ["O", 0.8163, 0.081, 0.8815], ["O", 0.5057, 0.0077, 0.6027], ["O", 0.383, 0.2033, 0.8328], ["P", 0.0239, 0.711, 0.6762], ["P", 0.962, 0.1698, 0.8647], ["O", 0.1333, 0.8087, 0.6007], ["O", 0.5336, 0.3936, 0.8648], ["O", 0.182, 0.0625, 0.8035]]}, "structure_after_r2scan": {"lattice_angstrom": [[9.228, 5.328, 0.0], [-9.228, 5.328, 0.0], [0.0, 0.0, 48.344]], "sites_fractional": [["Si", 0.9993, 0.5041, 0.5662], ["Si", 0.1622, 0.8303, 0.5664], ["Si", 0.0022, 0.0094, 0.5677], ["Si", 0.168, 0.3373, 0.5644], ["Si", 0.3295, 0.6666, 0.5672], ["Si", 0.335, 0.1709, 0.5657], ["Si", 0.4977, 0.4959, 0.5652], ["Si", 0.6643, 0.8267, 0.5681], ["Si", 0.501, 0.9986, 0.5682], ["Si", 0.6616, 0.3339, 0.5663], ["Si", 0.8347, 0.6675, 0.5657], ["Si", 0.8374, 0.1705, 0.5686], ["C", 0.1648, 0.6678, 0.5528], ["C", 0.3328, 0.9991, 0.5558], ["C", 0.1682, 0.1687, 0.5529], ["C", 0.3349, 0.5025, 0.5534], ["C", 0.5014, 0.8337, 0.5549], ["C", 0.4989, 0.3326, 0.5516], ["C", 0.6663, 0.6645, 0.5541], ["C", 0.83, 0.9977, 0.5551], ["C", 0.6666, 0.1673, 0.5557], ["C", 0.8304, 0.4988, 0.5535], ["C", 0.9998, 0.8391, 0.5542], ["C", 0.0001, 0.3379, 0.5533], ["Si", 0.1662, 0.6665, 0.5145], ["Si", 0.3332, 0.9993, 0.5153], ["Si", 0.1669, 0.1666, 0.5144], ["Si", 0.3335, 0.5004, 0.5146], ["Si", 0.5009, 0.8339, 0.5154], ["Si", 0.4997, 0.3332, 0.5138], ["Si", 0.6668, 0.6664, 0.5148], ["Si", 0.8322, 0.999, 0.5156], ["Si", 0.667, 0.1665, 0.5156], ["Si", 0.8326, 0.4993, 0.5146], ["Si", 0.9999, 0.835, 0.5149], ["Si", 0.9997, 0.3346, 0.5147], ["C", 0.1667, 0.5, 0.5019], ["C", 0.3333, 0.8333, 0.5019], ["C", 0.1667, 1.0, 0.5019], ["C", 0.3333, 0.3333, 0.5019], ["C", 0.5, 0.6667, 0.5019], ["C", 0.5, 0.1667, 0.5019], ["C", 0.6667, 0.5, 0.5019], ["C", 0.8333, 0.8333, 0.5019], ["C", 0.6667, 1.0, 0.5019], ["C", 0.8333, 0.3333, 0.5019], ["C", 0.0, 0.6667, 0.5019], ["C", 0.0, 0.1667, 0.5019], ["Si", 0.1667, 0.5, 0.4627], ["Si", 0.3333, 0.8333, 0.4627], ["Si", 0.1667, 1.0, 0.4627], ["Si", 0.3333, 0.3333, 0.4627], ["Si", 0.5, 0.6667, 0.4627], ["Si", 0.5, 0.1667, 0.4627], ["Si", 0.6667, 0.5, 0.4627], ["Si", 0.8333, 0.8333, 0.4627], ["Si", 0.6667, 1.0, 0.4627], ["Si", 0.8333, 0.3333, 0.4627], ["Si", 0.0, 0.6667, 0.4627], ["Si", 0.0, 0.1667, 0.4627], ["C", 0.1667, 0.6667, 0.4497], ["C", 0.3333, 0.0, 0.4497], ["C", 0.1667, 0.1667, 0.4497], ["C", 0.3333, 0.5, 0.4497], ["C", 0.5, 0.8333, 0.4497], ["C", 0.5, 0.3333, 0.4497], ["C", 0.6667, 0.6667, 0.4497], ["C", 0.8333, 0.0, 0.4497], ["C", 0.6667, 0.1667, 0.4497], ["C", 0.8333, 0.5, 0.4497], ["C", 0.0, 0.8333, 0.4497], ["C", 0.0, 0.3333, 0.4497], ["Si", 0.1667, 0.6667, 0.4106], ["Si", 0.3333, 0.0, 0.4106], ["Si", 0.1667, 0.1667, 0.4106], ["Si", 0.3333, 0.5, 0.4106], ["Si", 0.5, 0.8333, 0.4106], ["Si", 0.5, 0.3333, 0.4106], ["Si", 0.6667, 0.6667, 0.4106], ["Si", 0.8333, 0.0, 0.4106], ["Si", 0.6667, 0.1667, 0.4106], ["Si", 0.8333, 0.5, 0.4106], ["Si", 0.0, 0.8333, 0.4106], ["Si", 0.0, 0.3333, 0.4106], ["C", 1.0, 0.5, 0.3977], ["C", 0.1667, 0.8333, 0.3977], ["C", 0.0, 0.0, 0.3977], ["C", 0.1667, 0.3333, 0.3977], ["C", 0.3333, 0.6667, 0.3977], ["C", 0.3333, 0.1667, 0.3977], ["C", 0.5, 0.5, 0.3977], ["C", 0.6667, 0.8333, 0.3977], ["C", 0.5, 1.0, 0.3977], ["C", 0.6667, 0.3333, 0.3977], ["C", 0.8333, 0.6667, 0.3977], ["C", 0.8333, 0.1667, 0.3977], ["Si", 1.0, 0.5, 0.3585], ["Si", 0.1667, 0.8333, 0.3585], ["Si", 0.0, 0.0, 0.3585], ["Si", 0.1667, 0.3333, 0.3585], ["Si", 0.3333, 0.6667, 0.3585], ["Si", 0.3333, 0.1667, 0.3585], ["Si", 0.5, 0.5, 0.3585], ["Si", 0.6667, 0.8333, 0.3585], ["Si", 0.5, 1.0, 0.3585], ["Si", 0.6667, 0.3333, 0.3585], ["Si", 0.8333, 0.6667, 0.3585], ["Si", 0.8333, 0.1667, 0.3585], ["C", 0.1667, 0.6667, 0.3455], ["C", 0.3333, 0.0, 0.3455], ["C", 0.1667, 0.1667, 0.3455], ["C", 0.3333, 0.5, 0.3455], ["C", 0.5, 0.8333, 0.3455], ["C", 0.5, 0.3333, 0.3455], ["C", 0.6667, 0.6667, 0.3455], ["C", 0.8333, 0.0, 0.3455], ["C", 0.6667, 0.1667, 0.3455], ["C", 0.8333, 0.5, 0.3455], ["C", 0.0, 0.8333, 0.3455], ["C", 0.0, 0.3333, 0.3455], ["H", 0.1667, 0.6667, 0.3234], ["H", 0.3333, 0.0, 0.3234], ["H", 0.1667, 0.1667, 0.3234], ["H", 0.3333, 0.5, 0.3234], ["H", 0.5, 0.8333, 0.3234], ["H", 0.5, 0.3333, 0.3234], ["H", 0.6667, 0.6667, 0.3234], ["H", 0.8333, 0.0, 0.3234], ["H", 0.6667, 0.1667, 0.3234], ["H", 0.8333, 0.5, 0.3234], ["H", 0.0, 0.8333, 0.3234], ["H", 0.0, 0.3333, 0.3234], ["Si", 0.0075, 0.5042, 0.0005], ["Si", 0.1703, 0.8323, 0.0032], ["Si", 0.0111, 0.9989, 0.9966], ["Si", 0.1657, 0.3274, 0.9999], ["Si", 0.3331, 0.6649, 0.0042], ["Si", 0.3314, 0.1641, 0.9981], ["Si", 0.4951, 0.4999, 0.0008], ["Si", 0.6606, 0.8263, 0.9998], ["Si", 0.5024, 0.0021, 0.0002], ["Si", 0.6635, 0.3346, 0.0012], ["Si", 0.834, 0.6662, 0.9993], ["Si", 0.8281, 0.1629, 0.9986], ["C", 0.1675, 0.6649, 0.0158], ["C", 0.3366, 0.0009, 0.0133], ["C", 0.167, 0.1651, 0.0133], ["C", 0.3298, 0.4959, 0.0144], ["C", 0.5014, 0.8353, 0.0139], ["C", 0.4975, 0.3338, 0.0126], ["C", 0.667, 0.6644, 0.0127], ["C", 0.8337, 0.9965, 0.0096], ["C", 0.6668, 0.1683, 0.013], ["C", 0.8359, 0.5002, 0.0118], ["C", 0.9994, 0.8296, 0.0127], ["C", 0.9974, 0.3305, 0.0112], ["Si", 0.1665, 0.666, 0.0536], ["Si", 0.3344, 0.0008, 0.0521], ["Si", 0.1667, 0.1661, 0.0516], ["Si", 0.3323, 0.4981, 0.0528], ["Si", 0.5005, 0.8345, 0.0526], ["Si", 0.4984, 0.3332, 0.0518], ["Si", 0.6672, 0.6664, 0.052], ["Si", 0.8339, 0.9994, 0.0507], ["Si", 0.6665, 0.1668, 0.0521], ["Si", 0.8342, 0.5005, 0.0518], ["Si", 0.9994, 0.8329, 0.0518], ["Si", 0.999, 0.3322, 0.0515], ["C", 0.1667, 0.5, 0.065], ["C", 0.3333, 0.8333, 0.065], ["C", 0.1667, 1.0, 0.065], ["C", 0.3333, 0.3333, 0.065], ["C", 0.5, 0.6667, 0.065], ["C", 0.5, 0.1667, 0.065], ["C", 0.6667, 0.5, 0.065], ["C", 0.8333, 0.8333, 0.065], ["C", 0.6667, 1.0, 0.065], ["C", 0.8333, 0.3333, 0.065], ["C", 0.0, 0.6667, 0.065], ["C", 0.0, 0.1667, 0.065], ["Si", 0.1667, 0.5, 0.1042], ["Si", 0.3333, 0.8333, 0.1042], ["Si", 0.1667, 1.0, 0.1042], ["Si", 0.3333, 0.3333, 0.1042], ["Si", 0.5, 0.6667, 0.1042], ["Si", 0.5, 0.1667, 0.1042], ["Si", 0.6667, 0.5, 0.1042], ["Si", 0.8333, 0.8333, 0.1042], ["Si", 0.6667, 1.0, 0.1042], ["Si", 0.8333, 0.3333, 0.1042], ["Si", 0.0, 0.6667, 0.1042], ["Si", 0.0, 0.1667, 0.1042], ["C", 0.1667, 0.6667, 0.1172], ["C", 0.3333, 0.0, 0.1172], ["C", 0.1667, 0.1667, 0.1172], ["C", 0.3333, 0.5, 0.1172], ["C", 0.5, 0.8333, 0.1172], ["C", 0.5, 0.3333, 0.1172], ["C", 0.6667, 0.6667, 0.1172], ["C", 0.8333, 0.0, 0.1172], ["C", 0.6667, 0.1667, 0.1172], ["C", 0.8333, 0.5, 0.1172], ["C", 0.0, 0.8333, 0.1172], ["C", 0.0, 0.3333, 0.1172], ["Si", 0.1667, 0.6667, 0.1563], ["Si", 0.3333, 0.0, 0.1563], ["Si", 0.1667, 0.1667, 0.1563], ["Si", 0.3333, 0.5, 0.1563], ["Si", 0.5, 0.8333, 0.1563], ["Si", 0.5, 0.3333, 0.1563], ["Si", 0.6667, 0.6667, 0.1563], ["Si", 0.8333, 0.0, 0.1563], ["Si", 0.6667, 0.1667, 0.1563], ["Si", 0.8333, 0.5, 0.1563], ["Si", 0.0, 0.8333, 0.1563], ["Si", 0.0, 0.3333, 0.1563], ["C", 1.0, 0.5, 0.1692], ["C", 0.1667, 0.8333, 0.1692], ["C", 0.0, 0.0, 0.1692], ["C", 0.1667, 0.3333, 0.1692], ["C", 0.3333, 0.6667, 0.1692], ["C", 0.3333, 0.1667, 0.1692], ["C", 0.5, 0.5, 0.1692], ["C", 0.6667, 0.8333, 0.1692], ["C", 0.5, 1.0, 0.1692], ["C", 0.6667, 0.3333, 0.1692], ["C", 0.8333, 0.6667, 0.1692], ["C", 0.8333, 0.1667, 0.1692], ["Si", 1.0, 0.5, 0.2083], ["Si", 0.1667, 0.8333, 0.2083], ["Si", 0.0, 0.0, 0.2083], ["Si", 0.1667, 0.3333, 0.2083], ["Si", 0.3333, 0.6667, 0.2083], ["Si", 0.3333, 0.1667, 0.2083], ["Si", 0.5, 0.5, 0.2083], ["Si", 0.6667, 0.8333, 0.2083], ["Si", 0.5, 1.0, 0.2083], ["Si", 0.6667, 0.3333, 0.2083], ["Si", 0.8333, 0.6667, 0.2083], ["Si", 0.8333, 0.1667, 0.2083], ["C", 0.1667, 0.6667, 0.2214], ["C", 0.3333, 0.0, 0.2214], ["C", 0.1667, 0.1667, 0.2214], ["C", 0.3333, 0.5, 0.2214], ["C", 0.5, 0.8333, 0.2214], ["C", 0.5, 0.3333, 0.2214], ["C", 0.6667, 0.6667, 0.2214], ["C", 0.8333, 0.0, 0.2214], ["C", 0.6667, 0.1667, 0.2214], ["C", 0.8333, 0.5, 0.2214], ["C", 0.0, 0.8333, 0.2214], ["C", 0.0, 0.3333, 0.2214], ["H", 0.1667, 0.6667, 0.2435], ["H", 0.3333, 0.0, 0.2435], ["H", 0.1667, 0.1667, 0.2435], ["H", 0.3333, 0.5, 0.2435], ["H", 0.5, 0.8333, 0.2435], ["H", 0.5, 0.3333, 0.2435], ["H", 0.6667, 0.6667, 0.2435], ["H", 0.8333, 0.0, 0.2435], ["H", 0.6667, 0.1667, 0.2435], ["H", 0.8333, 0.5, 0.2435], ["H", 0.0, 0.8333, 0.2435], ["H", 0.0, 0.3333, 0.2435], ["N", 0.7173, 0.7449, 0.6539], ["O", 0.4881, 0.3378, 0.6433], ["O", 0.2134, 0.9742, 0.923], ["O", 0.4917, 0.1475, 0.8548], ["O", 0.6274, 0.9221, 0.6382], ["O", 0.2246, 0.5818, 0.8807], ["O", 0.707, 0.272, 0.6952], ["O", 0.7988, 0.1541, 0.964], ["O", 0.6833, 0.8107, 0.8873], ["P", 0.6421, 0.3424, 0.9357], ["B", 0.1875, 0.6764, 0.8692], ["O", 0.1585, 0.3256, 0.5981], ["O", 0.2839, 0.2782, 0.7314], ["O", 0.478, 0.5252, 0.9671], ["O", 0.8841, 0.5207, 0.7955], ["B", 0.1716, 0.312, 0.9388], ["O", 0.6525, 0.3433, 0.9677], ["P", 0.1678, 0.4303, 0.8926], ["P", 0.3134, 0.6605, 0.632], ["O", 0.5281, 0.0149, 0.9654], ["N", 0.7993, 0.088, 0.7408], ["O", 0.6938, 0.6142, 0.7995], ["B", 0.6227, 0.4811, 0.8553], ["P", 0.1516, 0.2156, 0.7474], ["P", 0.62, 0.7704, 0.634], ["O", 0.0639, 0.1288, 0.8771], ["N", 0.0658, 0.2998, 0.7545], ["O", 0.1574, 0.1423, 0.776], ["O", 0.9555, 0.2062, 0.8372], ["P", 0.9077, 0.1893, 0.7645], ["O", 0.1994, 0.9244, 0.833], ["P", 0.0925, 0.7854, 0.849], ["N", 0.6437, 0.9706, 0.9224], ["O", 0.9755, 0.1757, 0.6967], ["P", 0.7584, 0.4383, 0.6844], ["O", 0.6714, 0.5941, 0.8727], ["O", 0.1624, 0.3241, 0.9665], ["N", 0.0622, 0.2395, 0.6438], ["P", 0.8011, 0.3893, 0.773], ["N", 0.5487, 0.1003, 0.6528], ["O", 0.8037, 0.1527, 0.6621], ["N", 0.1719, 0.7952, 0.8802], ["P", 0.5077, 0.9671, 0.6341], ["O", 0.1623, 0.7814, 0.6876], ["O", 0.9401, 0.741, 0.8483], ["P", 0.763, 0.9566, 0.9047], ["O", 0.3596, 0.1976, 0.5996], ["O", 0.0073, 0.3308, 0.8837], ["N", 0.3343, 0.1571, 0.9639], ["P", 0.8805, 0.0376, 0.7206], ["O", 0.4958, 0.471, 0.5991], ["B", 0.6841, 0.6854, 0.8928], ["O", 0.1936, 0.8114, 0.9703], ["O", 0.613, 0.7896, 0.9664], ["P", 0.8256, 0.8417, 0.6773], ["O", 0.0225, 0.051, 0.733], ["P", 0.6984, 0.2129, 0.6645], ["O", 0.3012, 0.1668, 0.8824], ["P", 0.9926, 0.6697, 0.6135], ["O", 0.0514, 0.5433, 0.9666], ["O", 0.2615, 0.3695, 0.8834], ["O", 0.1632, 0.4259, 0.9247], ["O", 0.6622, 0.4934, 0.6899], ["P", 0.0178, 0.1995, 0.6125], ["O", 0.9233, 0.5432, 0.6902], ["P", 0.1909, 0.0799, 0.9461], ["O", 0.4609, 0.6562, 0.6407], ["O", 0.9922, 0.5337, 0.6003], ["N", 0.9752, 0.7442, 0.9181], ["N", 0.1865, 0.204, 0.9244], ["P", 0.398, 0.21, 0.8559], ["O", 0.8215, 0.4272, 0.744], ["P", 0.6594, 0.0788, 0.9446], ["O", 0.825, 0.6599, 0.9648], ["O", 0.9234, 0.9902, 0.6599], ["O", 0.7639, 0.3721, 0.653], ["O", 0.7095, 0.658, 0.9204], ["O", 0.5263, 0.3474, 0.9213], ["O", 0.365, 0.8318, 0.6423], ["O", 0.9263, 0.7822, 0.686], ["P", 0.9508, 0.147, 0.6658], ["O", 0.0194, 0.0532, 0.6014], ["B", 0.1752, 0.0367, 0.8255], ["O", 0.4582, 0.6474, 0.9231], ["B", 0.0378, 0.0819, 0.793], ["N", 0.9826, 0.6754, 0.6444], ["O", 0.9131, 0.0864, 0.7878], ["P", 0.1406, 0.8116, 0.9132], ["N", 0.21, 0.7198, 0.9249], ["O", 0.1426, 0.6681, 0.8421], ["O", 0.6313, 0.3355, 0.6001], ["O", 0.6643, 0.2108, 0.9283], ["B", 0.2045, 0.2112, 0.8923], ["P", 0.4934, 0.3355, 0.6136], ["O", 0.833, 0.2647, 0.7815], ["O", 0.6515, 0.3533, 0.7881], ["P", 0.1966, 0.6812, 0.9556], ["P", 0.4731, 0.6573, 0.9529], ["O", 0.6569, 0.785, 0.6023], ["O", 0.715, 0.462, 0.8375], ["N", 0.8703, 0.1847, 0.6026], ["N", 0.0482, 0.992, 0.9637], ["O", 0.8571, 0.6692, 0.5997], ["N", 0.3192, 0.669, 0.6005], ["O", 0.1922, 0.5622, 0.6491], ["N", 0.3318, 0.6643, 0.968], ["O", 0.7976, 0.4804, 0.9287], ["N", 0.7802, 0.8947, 0.7038], ["P", 0.7313, 0.5046, 0.8062], ["P", 0.8349, 0.6449, 0.9328], ["O", 0.8885, 0.9736, 0.9199], ["O", 0.8059, 0.0727, 0.8796], ["O", 0.5047, 0.9999, 0.6029], ["O", 0.2854, 0.1735, 0.8311], ["P", 0.018, 0.7041, 0.6761], ["P", 0.9583, 0.177, 0.8663], ["O", 0.1301, 0.8057, 0.6004], ["O", 0.4787, 0.381, 0.855], ["O", 0.0465, 0.0074, 0.8151]]}, "definitions": "The barrier for holes is the channel's valence edge less the insulator's, and that for electrons is the insulator's conduction edge less the channel's. By our own rule, the glass's valence edge passes over one filled level for every 20 anions, which in oxides usually puts it 0.2 to 0.7 eV under the highest, and with nitrogen can put it further. Its conduction edge passes over up to as many empty levels that are spread over fewer than ten atoms.", "run_times": ["r²SCAN and HSE06 on the channel's crystal (8 atoms): 8 s on 16 vCPUs (Intel Xeon).", "melt, quench and vibrations of the glass with PET-MAD, 6 runs (108 atoms): 973 to 1,247 s each on 4 vCPUs (Intel Xeon).", "r²SCAN relaxation of the glass in the DFT code, 4 runs (108 atoms): 296 to 1,444 s each on 16 vCPUs (AMD EPYC, Intel Xeon).", "levels of the glass in the DFT code, once with HSE06 and twice with dielectric-dependent PBE0, 4 runs (108 atoms): 192 to 356 s each on 16 vCPUs (AMD EPYC, Intel Xeon).", "r²SCAN relaxation of the glass in the DFT code, with no result, 2 runs: 371 to 1,265 s each on 16 vCPUs (AMD EPYC).", "melt and quench of the insulator on the channel with PET-MAD, 10 runs (287 atoms): 872 to 4,203 s each on 16 vCPUs (AMD EPYC, Intel Xeon).", "r²SCAN relaxation of the stack in the DFT code, 10 runs (383 atoms): 335 to 662 s each on 16 vCPUs (Intel Xeon)."]}